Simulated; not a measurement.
{"formula": "Ta4Rh5Sb5", "space_group": "I-4", "property": "elastic stiffness", "method": {"name": "r²SCAN, from the stresses under strains of about 1% with the atoms relaxed, at 0 K", "program": "dft", "known_error": "In our tests of r²SCAN on semiconductors and insulators without moments, the bulk modulus was typically 6% from the measured one (167 crystals), and the shear modulus 4%, mostly too high (57)."}, "notes": ["The constants are the independent ones, in Voigt's notation, with x along a and y in the plane of a and b.", "The first three moduli are a polycrystal's, as Hill's means of Reuss's and Voigt's bounds, and they give the sound speeds and the Debye temperature. The hydrostatic bulk modulus is a single crystal's, in the limit of zero pressure. The minimum conductivity is Cahill's estimate of what vibrations alone would carry in the same solid fully disordered, at high temperature, and isn't the crystal's.", "An elastically stable crystal can still have unstable vibrations.", "The values leave out spin–orbit coupling."], "caution": "The crystal's structure or ground state is in some doubt; see the notes after the results.", "structure": {"cell": {"a": 9.673, "c": 6.176}, "sites": [["Ta", "8g", 0.0981, 0.1995, 0.2538], ["Rh", "2a", 0, 0, 0], ["Rh", "8g", 0.1082, 0.7142, 0.4778], ["Sb", "2c", 0, 0.5, 0.25], ["Sb", "8g", 0.0898, 0.2154, 0.7573]], "relaxed_in": "r²SCAN", "starting_structure": "a calculated one from the Open Quantum Materials Database"}, "values": {"bulk_modulus_GPa": 158, "shear_modulus_GPa": 62.6, "young_modulus_GPa": 166, "poisson_ratio": 0.33, "elastically_stable": true, "elastic_constants_GPa": {"C11": 231, "C12": 117, "C13": 124, "C33": 233, "C44": 72.9, "C66": 61.6, "C16": -9.7}, "density_g_per_cm3": 10.6, "hydrostatic_bulk_modulus_GPa": 158, "bulk_modulus_bounds_GPa": [158, 158], "shear_modulus_bounds_GPa": [61.7, 63.4], "universal_anisotropy_index": 0.14, "bulk_over_shear_modulus": 2.53, "young_moduli_along_x_y_z_GPa": [147, 147, 144], "linear_compressibilities_along_x_y_z_per_TPa": [2.16, 2.16, 1.99], "longitudinal_sound_speed_km_per_s": 4.77, "transverse_sound_speed_km_per_s": 2.43, "mean_sound_speed_km_per_s": 2.72, "debye_temperature_K": 295, "minimum_lattice_thermal_conductivity_W_per_m_K": 0.71}, "ground_state": {"method": "r²SCAN", "program": "dft", "energy_above_hull_meV_per_atom": 0, "magnetic_order": "none"}, "notes_on_the_results": {"notes": ["The remaining notes are on the crystal's structure and ground state.", "Without spin–orbit coupling, a narrow gap in r²SCAN of a compound of Sb, Te, Hg or Tl can be too wide as well as too narrow."]}, "run_times": {"this_property": ["r²SCAN relaxation in a fixed cell for the elastic constants, 5 runs (14 atoms, 81 k-points): from 9 s (1 step) to 40 s (4 steps) on 16 vCPUs (AMD EPYC), summing to 2.4 min."]}}